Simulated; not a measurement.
{"formula": "Ta2Be17", "space_group": "R-3m", "property": "optical response and colour of a metal", "method": {"name": "r²SCAN", "program": "dft", "known_error": "In our tests on 21 metals, its reflectance near 633 nm missed the measured one by 4 percentage points in the median, but by 19 to 28 in copper, TiN and AuAl₂, and in an earlier test by 38 in VN."}, "notes": ["The spectrum is that of independent particles, without local fields or spin–orbit coupling. The free electrons' damping isn't calculated, but taken as 0.1 eV. The transitions between bands are smeared by 0.1 eV, and their lifetimes, which would smooth peaks and dips, are left out.", "A reflectance is a flat surface's at normal incidence, and the colour is that of its mirror reflection in daylight. They and ε are means over polarisations. The film is free-standing and has that mean ε, and the sunlight is AM1.5G. The sphere is far smaller than the wavelength, and a value for a range is a mean over photon energy. The dip is the lowest clear local minimum from 390 to 750 nm, and its place is only rough.", "The lowest plasmon is taken as the first energy at which ε₁ rises through zero with an ε₂ under 2, or under 5 if that zero is sharp. The strongest peak of energy loss can lie far higher. Over 8 eV ε₁ often grazes zero, so the plasmon can be many eV wide, and another zero could have counted. Its energy hasn't been tested against measurement."], "structure": {"cell": {"a": 7.347, "c": 10.687}, "sites": [["Ta", "6c", 0, 0, 0.3408], ["Be", "6c", 0, 0, 0.0991], ["Be", "9d", 0.5, 0, 0.5], ["Be", "18f", 0.2952, 0, 0], ["Be", "18h", 0.1639, 0.8361, 0.489]], "relaxed_in": "r²SCAN", "starting_structure": "a calculated one from the Materials Project"}, "values": {"unscreened_plasma_energy_of_free_electrons_eV": 4.48, "least_unscreened_plasma_energy_over_polarisations_eV": 4.37, "polarisation_of_plasmon_and_onset": "none, as they are those of the mean ε", "lowest_plasmon_eV": 20.34, "interband_onset_eV": null, "reflectance_percent": {"450 nm": 50, "550 nm": 48, "633 nm": 50, "650 nm": 51}, "permittivity_at_633_nm": {"ε1": 1.9, "ε2": 18}, "dip_in_reflectance": {"wavelength_nm": 400, "reflectance_percent": 44}, "interband_ε2": {"0.5 eV": 31, "0.75 eV": 37, "1 eV": 35, "1.25 eV": 29, "1.5 eV": 24, "2 eV": 17, "3 eV": 13, "5 eV": 12}, "colour_CIELAB": {"L*": 75, "a*": 2, "b*": -1, "C*": 2}, "sunlight_absorbed_by_an_opaque_piece_percent": 44, "daylight_through_a_10_nm_film_percent": 26, "width_of_hyperbolic_range_eV": 0.0, "absorption_of_a_small_sphere_in_water_um2_per_um3": {"400 to 700 nm": 15, "700 to 1350 nm": 5.6}, "mean_interband_ε2_from_800_to_2500_nm": 32}, "ground_state": {"method": "r²SCAN", "program": "dft", "energy_above_hull_meV_per_atom": 0, "magnetic_order": "none"}, "notes_on_the_results": {"notes": ["The free electrons' plasma energy is 4.48 eV (4.4 across c and 4.7 along c). The mean ε₁ first rises through zero at 1.78 eV, but with an ε₂ of 19 that is too damped to count as a plasmon. The lowest zero that is sharp, or has little loss, is the plasmon at 20.34 eV.", "The mean ε₂ of the transitions between bands is already over 1 at 0.3 eV, the lowest energy that is looked at, so no onset is given. A clear window, in which it stays under 1 just above the plasmon, is looked for only where the plasmon lies under 5 eV.", "At 633 nm, by axis, ε is 3.1 + 18i across c and −0.44 + 17i along c.", "The absorption of a small sphere of it in water has no strong, clear peak between 0.5 and 5 eV, but rises to 40 μm² per μm³ by 5 eV. The sphere's plasmon needs ε₁ near −3.5 and a small ε₂.", "From 1.68 eV to 2.00 eV, ε₁ is negative for one polarisation and positive for another, and that is the widest of several such stretches. But to count as hyperbolic it has to be larger in size than ε₂ in both, and no such range is 0.05 eV wide. Within that stretch it comes nearest at 1.84 eV, where ε is 2.2 + 18i across c and −2.3 + 18i along c."]}, "run_times": {"this_property": ["r²SCAN single point with independent-particle optics (19 atoms, 400 k-points, 69 empty bands): 21 min on 4 vCPUs (AMD EPYC)."]}}